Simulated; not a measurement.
{"property": "adsorption energy", "adsorbate": "H", "adsorbate_name": "hydrogen atom", "adsorbate_formula": "H", "surface": "bare anatase TiO₂(001)", "series": ["Adsorption of single atoms on bare anatase TiO₂(001), changing the element", "Adsorption of H on bare TiO₂ and SrTiO₃, changing the form and face", "Adsorption of H on anatase TiO₂(001), changing how the surface is ended"], "definition": "The energy of the slab with one adsorbate, less those of the relaxed clean slab and the free adsorbate, so that a negative one means binding. It has no zero-point, thermal or spin–orbit term.", "method": "Plane-wave PAW DFT, with a dipole correction and Gaussian smearing of 0.01 eV, extrapolated to none. r²SCAN+rVV10 relaxed the slabs at a cutoff of 570 eV with a shifted 2×2 mesh. rev-vdW-DF2, RPBE-D3 and HSE06-D3 are self-consistent single points on those structures, at 510 eV. D3 is the dftd3 library's, with zero damping for RPBE and Becke–Johnson damping for HSE06. The free adsorbate is in a box, at Γ. The DFT code's cutoffs are the middle of a smooth edge, and its single points have its search for lower electronic states. Its runs with the adsorbate are spin-polarised, with the total moment held. This state may have a partly filled band, so it and the clean slab also had single points with a shifted 4×4 mesh, with a free moment, which ended at 0.0 μB. Those move its energy in r²SCAN+rVV10 only by 0.02 eV (1% of the first value), and the first mesh's values are kept.", "slab": "The slab was cut from the bulk crystal, with 4 trilayers, of which the lowest 2 are held. Its back is bare and relaxed. Its cell has 72 O and 36 Ti, and one adsorbate on one side, which is 0.78 per nm².", "search": "The learned potential PET-MAD with D3 proposed poses from 64 starts and 8 further moves. DFT took a few steps in 8 trials, and went on to relax 1. The search didn't look for reactions with the surface or for sites beneath it, which may lie lower. Starts were put in contact, so a barrier may lie between the gas and a structure here.", "known_errors": "Against 25 measured energies of small molecules on bare MgO, TiO₂ and ZnO, r²SCAN+rVV10 passed our check. It missed them by 0.12 eV on average (20% of their mean), always binding too strongly, and changes between like cases by 0.08 eV (23%). The other methods' errors in the energies were 9% in rev-vdW-DF2, 17% in RPBE-D3, 24% in HSE06-D3 and 19% in ωB97M-V. None of those adsorbates was a radical or a reactive fragment, so this case counts as unchecked. In 76 adsorptions of molecules on silicon and, less often, its oxide and nitride, mostly weak ones, the mean differences from our values corrected to CCSD(T) were 8% (0.05 eV) for r²SCAN+rVV10, 10% for rev-vdW-DF2, 12% for ωB97M-V, 15% for RPBE-D3 and 17% for HSE06-D3. In 70 random cases, two searches that were at least as thorough as this one differed by over 0.05 eV in five (by up to 1.2 eV, or about 50%), and in a sixth only one of them found a minimum with the molecule whole. So a lower structure is missed in a few per cent or more. In 25 cases, 1.3 to 2 times the area moved the energy by 0.02 eV on average (1%), and 0.19 at most. In 27 cases on nine crystalline faces, a slab half as thick again moved it by 0.01 eV on average (1%) and 0.08 at most, but on rutile TiO₂(110) the thickness moved it by up to 0.3 eV (12%).", "notes": ["This slab is the plain cut, which leaves out any reconstruction of the real clean face. An adsorbate can open its strained Ti–O–Ti bridges.", "The energies here count from a higher, metastable form."], "doubts": ["Some of these results are doubtful; see the notes after them."], "adsorption_energy_eV": {"r²SCAN+rVV10": -2.88, "rev-vdW-DF2": -2.9, "RPBE-D3": -2.7, "HSE06-D3": -2.62}, "agreement": "The 4 functionals agree on the sign. They span 0.28 eV, or 10% of r²SCAN+rVV10's value.", "the_same_from_half_of_H2_eV": {"r²SCAN+rVV10": -0.55, "rev-vdW-DF2": -0.47, "RPBE-D3": -0.42, "HSE06-D3": -0.36}, "in_r²SCAN+rVV10": {"geometry": {"about": "A bond here is a distance within 0.4 Å of the sum of two covalent radii, or 0.3 Å with H.", "binding": "It is bonded to 1 O of the surface.", "bonds_to_the_surface": {"adsorbate H to surface O (which had bonds to 2 Ti)": {"ang": [0.97], "bond_index_ICOBI": [0.79]}}, "height_of_its_lowest_H_over_the_outermost_O_ang": 0.13, "largest_move_in_the_slab_but_for_H_ang": {"Ti": 0.31}, "shortest_distance_to_its_periodic_images_ang": 11.33}, "parts_of_the_energy_eV": {"straining_the_slab": 1.52, "joining_the_two_in_those_shapes": -4.4}, "rVV10's_term_within_the_whole_eV": -0.04, "bader_charges_e": {"net_on_the_adsorbate's_atoms": 0.58, "at_its_closest_bonds_before_and_after": {"surface O (which had bonds to 2 Ti)": [-1.1, -1.26]}}, "shift_of_the_vacuum_level_on_adsorption_eV": -0.2, "moments_muB": {"free_adsorbate": 1.0, "clean_slab": 0.0, "slab_with_the_adsorbate": 1.0, "of_which_on_the_adsorbate_by_hirshfeld": 0.0, "largest_on_an_atom_of_the_slab": {"Ti": 0.08}}, "vibrations": {"about": "Harmonic and unscaled. The slab is fixed. Modes against the surface are rough, and those under 100 cm⁻¹ aren't listed.", "adsorbed_per_cm": [3556, 1023, 584], "change_of_zero_point_energy_on_adsorption_eV": 0.32}, "structure": {"about": "In Å, from the slab's nearest atom, with z along the outward normal.", "cell_ang": [[11.325, 0.0, 0.0], [0.0, 11.325, 0.0], [0.0, 0.0, 25.0]], "adsorbate": ["H 0.97 -0.04 0.08"], "nearest_atoms_of_the_slab": ["O 0.00 0.00 0.00", "O 1.69 -1.91 -0.93", "O 1.70 1.86 -0.94", "Ti -0.19 1.98 -0.66", "Ti -0.20 -2.18 -0.65", "O 3.54 0.01 -0.02", "Ti 3.60 1.68 -0.59", "O -0.18 1.85 -2.52", "Ti 3.60 -2.12 -0.59", "O 1.65 -0.15 -3.31", "O -0.18 -2.19 -2.52", "Ti 1.73 1.74 -2.93", "O -2.04 1.77 -0.91", "O -2.04 -1.86 -0.92", "Ti 1.72 -2.04 -2.93"]}}, "orbital_levels_from_the_vacuum_eV": {"about": "A thin slab's edges differ from a thick crystal's, and may be those of either face. An empty level within 1.2 eV of the vacuum is left out.", "r²SCAN+rVV10": {"clean_slab_over_the_whole_zone": {"highest_filled": -6.82, "lowest_empty": -4.43}, "free_adsorbate": {"highest_filled": -7.98}, "clean_slab_on_the_mesh": {"highest_filled": -6.86, "lowest_empty": -4.22}, "with_the_adsorbate_on_the_mesh": {"highest_filled": -4.15, "lowest_empty": -3.95, "shares_of_those_on_the_adsorbate": [0.0, 0.0]}}, "HSE06": {"clean_slab_over_the_whole_zone": {"highest_filled": -7.5, "lowest_empty": -3.97}, "free_adsorbate": {"highest_filled": -8.71}, "clean_slab_on_the_mesh": {"highest_filled": -7.55, "lowest_empty": -3.75}, "with_the_adsorbate_on_the_mesh": {"highest_filled": -3.94, "lowest_empty": -3.5, "shares_of_those_on_the_adsorbate": [0.0, 0.0]}}}, "notes_on_the_results": {"doubts": ["In HSE06, the DFT code gave the warning gap_may_close for the slab with the adsorbate.", "Its unpaired spin is spread over the slab in r²SCAN+rVV10. A self-trapped state, which could be lower, above all in a hybrid, wasn't searched for.", "With the adsorbate the slab has little or no gap in r²SCAN+rVV10, so the energy may depend more than usual on the cell, the mesh and the functional."]}, "runs_below": "They are those on the slab with its adsorbate, and any that ran out of memory. The references' had like inputs, and are left out with their warnings. The first steps were stopped after six on purpose, which the DFT code can call a failure.", "run_times": ["search for poses with the learned potential PET-MAD-S 1.6.0 and D3 (109 atoms): 728 s on 16 vCPUs (AMD EPYC).", "r²SCAN+rVV10 first steps from several poses in the DFT code, 2 runs (109 atoms): 1,439 to 1,764 s each on 8 vCPUs (AMD EPYC).", "r²SCAN+rVV10 relaxation (109 atoms): 460 s on 8 vCPUs (AMD EPYC).", "r²SCAN+rVV10 forces at displaced structures, for vibrations, in the DFT code (109 atoms): 1,039 s on 8 vCPUs (Intel Xeon).", "r²SCAN+rVV10 single point (109 atoms): 524 s on 16 vCPUs (Intel Xeon).", "rev-vdW-DF2 and RPBE single points (109 atoms): 364 s on 16 vCPUs (AMD EPYC).", "HSE06 single point (109 atoms): 45 s on one H200.", "r²SCAN+rVV10 single point (109 atoms): 325 s on 32 vCPUs (AMD EPYC)."]}